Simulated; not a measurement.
{"formula": "CsOsH2Br8", "space_group": "P-1", "property": "phonon spectrum", "method": {"name": "harmonic phonons by finite displacements in r²SCAN+rVV10", "program": "The DFT code for the forces and phonopy 4.13 for the interpolation, with our own scripts for the force constants and sums", "known_error": "In our tests of r²SCAN on magnetic insulators, mostly with a U, the highest optical frequency at Γ, without any longitudinal shift, was typically 1% from the measured one and at worst 35% (17 crystals), and the entropy, which lacks the spins' part, up to 22% too low (4)."}, "notes": ["The force constants are from frozen waves at 8 distinct wavevectors, on a superlattice that is at least 13 Å across.", "The LO–TO splitting is from Born charges and ε∞ found by perturbation theory with PBEsol+U, on the crystal as relaxed in PBEsol+U, with a U of 2.5 eV on Os, so the longitudinal modes and the highest frequency are less sure than the rest.", "The optical frequencies at Γ are without the shift of the longitudinal modes.", "The sums over the modes are given whether or not the crystal survives to each temperature, and leave out anharmonicity, thermal expansion and the spins' part.", "An instability between the calculated wavevectors could be missed, as could a weak one to a uniform strain.", "The Debye temperature is that of a Debye spectrum with the same mean frequency, and can lie far from the usual one, which rests on the sound waves.", "The dispersion's lines are in the reciprocal axes of the conventional cell, and run from Γ up to the wave that doubles the primitive cell. A point with * is interpolated, which is least sure for the lowest branches, and can make a real mode imaginary. At ζ = 0 the longitudinal modes have their shift for that direction.", "Wavevectors q are in the reciprocal axes of the conventional cell.", "The values leave out spin–orbit coupling.", "The remaining notes are on the crystal's structure and ground state.", "Without a U, the gap in r²SCAN+rVV10 of a compound with moments on an open d shell can be several times too narrow.", "With spin–orbit coupling a gap in r²SCAN+rVV10 is usually too narrow, so it needn't be nearer the real one than the gap without.", "The magnetic orders were compared without spin–orbit coupling, which is strong on Os, and can change which is lowest.", "r²SCAN+rVV10 can choose the wrong magnetic order, or give one to a crystal that really has none."], "values": {"has_imaginary_modes": false, "highest_frequency_cm-1": 2027, "optical_frequencies_at_gamma_cm-1": [30, 32, 40, 48, 48, 52, 60, 64, 68, 74, 81, 82, 84, 94, 95, 113, 115, 119, 119, 130, 130, 170, 180, 195, 214, 226, 228, 471, 474, 513, 520, 1950, 1990], "highest_longitudinal_frequency_at_gamma_cm-1": 2027, "frequencies_at_zone_boundary_cm-1": {"q = (0, 0, 1/2)": [17, 21, 23, 24, 40, 42, 47, 48, 53, 56, 62, 73, 75, 78, 82, 82, 87, 101, 113, 117, 118, 119, 133, 133, 170, 180, 198, 215, 226, 239, 471, 477, 514, 520, 1991, 2011], "q = (1/2, 0, 0)": [22, 27, 28, 36, 39, 40, 49, 50, 52, 55, 62, 73, 75, 77, 78, 83, 89, 100, 112, 114, 117, 121, 125, 134, 171, 181, 203, 224, 225, 228, 472, 474, 517, 519, 1961, 1969], "q = (0, 1/2, 1/2)": [24, 28, 35, 40, 41, 42, 48, 50, 52, 58, 60, 62, 65, 77, 82, 85, 91, 99, 111, 116, 119, 122, 130, 132, 171, 182, 201, 220, 224, 236, 470, 482, 513, 521, 1965, 1981], "q = (0, 1/2, 0)": [25, 26, 31, 34, 38, 41, 49, 52, 54, 57, 60, 62, 76, 77, 78, 86, 94, 95, 112, 116, 116, 121, 129, 131, 170, 182, 197, 220, 224, 238, 472, 476, 512, 522, 1960, 1970], "q = (1/2, 1/2, 1/2)": [26, 29, 35, 39, 41, 44, 47, 49, 51, 52, 59, 66, 66, 76, 83, 88, 88, 99, 112, 117, 118, 122, 125, 134, 172, 182, 202, 218, 225, 233, 471, 474, 517, 519, 1960, 1971], "q = (1/2, 1/2, 0)": [27, 29, 32, 34, 40, 41, 45, 50, 51, 55, 58, 69, 76, 77, 82, 87, 89, 97, 113, 116, 118, 121, 124, 133, 170, 181, 205, 218, 225, 235, 470, 475, 518, 518, 1959, 1968], "q = (1/2, 0, 1/2)": [29, 30, 32, 38, 41, 43, 48, 50, 51, 56, 60, 63, 71, 74, 78, 82, 96, 96, 113, 115, 117, 121, 129, 133, 174, 181, 202, 224, 224, 225, 472, 476, 518, 518, 1960, 1975]}, "dispersion_cm-1": {"(ζ, 0, 0)": {"ζ = 0": [0, 0, 0, 31, 32, 40, 48, 48, 52, 60, 64, 71, 74, 81, 82, 83, 94, 97, 113, 115, 119, 120, 130, 130, 170, 180, 203, 222, 226, 229, 471, 475, 513, 520, 1954, 1990], "ζ = 1/4*": [15, 17, 26, 32, 38, 44, 45, 50, 53, 55, 61, 68, 75, 79, 82, 83, 91, 99, 113, 115, 118, 121, 127, 133, 171, 180, 204, 224, 225, 227, 472, 474, 515, 520, 1956, 1981], "ζ = 1/2": [22, 27, 28, 36, 39, 40, 49, 50, 52, 55, 62, 73, 75, 77, 78, 83, 89, 100, 112, 114, 117, 121, 125, 134, 171, 181, 203, 224, 225, 228, 472, 474, 517, 519, 1961, 1969]}, "(0, ζ, 0)": {"ζ = 0": [0, 0, 0, 31, 32, 40, 48, 48, 52, 62, 64, 69, 74, 82, 82, 84, 94, 95, 113, 115, 119, 119, 130, 130, 170, 180, 195, 225, 226, 234, 471, 476, 513, 520, 1953, 1990], "ζ = 1/4*": [14, 17, 27, 34, 36, 39, 48, 51, 51, 57, 63, 67, 73, 80, 82, 85, 94, 95, 112, 116, 117, 120, 129, 131, 170, 180, 198, 222, 225, 236, 471, 476, 512, 521, 1956, 1980], "ζ = 1/2": [25, 26, 31, 34, 38, 41, 49, 52, 54, 57, 60, 62, 76, 77, 78, 86, 94, 95, 112, 116, 116, 121, 129, 131, 170, 182, 197, 220, 224, 238, 472, 476, 512, 522, 1960, 1970]}, "(0, 0, ζ)": {"ζ = 0": [0, 0, 0, 32, 34, 40, 48, 49, 52, 60, 64, 68, 76, 82, 82, 84, 94, 99, 113, 116, 119, 119, 130, 134, 170, 180, 198, 215, 226, 237, 471, 477, 513, 521, 1990, 2021], "ζ = 1/4*": [10, 12, 25, 28, 31, 41, 48, 49, 51, 59, 65, 71, 75, 78, 83, 84, 90, 101, 113, 116, 118, 119, 131, 133, 170, 180, 198, 215, 226, 238, 471, 477, 513, 520, 1990, 2017], "ζ = 1/2": [17, 21, 23, 24, 40, 42, 47, 48, 53, 56, 62, 73, 75, 78, 82, 82, 87, 101, 113, 117, 118, 119, 133, 133, 170, 180, 198, 215, 226, 239, 471, 477, 514, 520, 1991, 2011]}}, "density_of_states": {"bin_width_cm-1": 200, "percent_of_modes": [73, 10, 11, 0, 0, 0, 0, 0, 0, 5, 0]}, "mean_frequency_cm-1": 248, "mean_frequency_by_element_cm-1": {"Cs": 49, "Os": 132, "H": 976, "Br": 105}, "debye_temperature_of_the_mean_frequency_K": 475, "widest_gap_cm-1": 1428, "branch_groups": [{"branches": 18, "range_cm-1": [0, 102], "kinetic_energy_percent": {"Br": 77, "Cs": 17}}, {"branches": 6, "range_cm-1": [111, 134], "kinetic_energy_percent": {"Br": 87, "Os": 12}}, {"branches": 2, "range_cm-1": [169, 182], "kinetic_energy_percent": {"Br": 100}}, {"branches": 4, "range_cm-1": [195, 241], "kinetic_energy_percent": {"Br": 70, "Os": 30}}, {"branches": 2, "range_cm-1": [470, 482], "kinetic_energy_percent": {"H": 99}}, {"branches": 2, "range_cm-1": [512, 522], "kinetic_energy_percent": {"H": 99}}, {"branches": 2, "range_cm-1": [1950, 2027], "kinetic_energy_percent": {"H": 99}}], "zero_point_energy_meV_per_atom": 46.0, "vibrational_free_energy_meV_per_atom": {"50 K": 44, "100 K": 36, "200 K": 8, "298 K": -30, "600 K": -187, "1000 K": -452}, "vibrational_entropy_J_per_K_mol_atoms": {"50 K": 9.6, "100 K": 19.7, "200 K": 33.0, "298 K": 41.5, "600 K": 57.4, "1000 K": 69.6}, "isochoric_heat_capacity_J_per_K_mol_atoms": {"50 K": 11.9, "100 K": 17.2, "200 K": 20.7, "298 K": 22.0, "600 K": 23.4, "1000 K": 24.1}, "isochoric_specific_heat_at_298_K_J_per_g_K": 0.274, "mean_on_site_force_constant_N_per_m": {"Cs": 22, "Os": 269, "H": 85, "Br": 89}, "rms_displacement_along_one_axis_at_298_K_Å": {"Cs": 0.184, "Os": 0.14, "H": 0.235, "Br": 0.177}, "rms_displacement_along_one_axis_at_0_K_Å": {"Cs": 0.054, "Os": 0.037, "H": 0.167, "Br": 0.056}, "rms_displacement_by_axis_at_298_K_Å": {"Cs": {"a": 0.18, "b": 0.184, "c": 0.194}, "Os": {"a": 0.15, "b": 0.141, "c": 0.121}, "H": {"a": 0.249, "b": 0.246, "c": 0.203}, "Br": {"a": 0.179, "b": 0.176, "c": 0.163}}}, "structure": {"cell": {"a": 6.557, "b": 6.576, "c": 9.179, "alpha": 77.98, "beta": 83.99, "gamma": 60.37}, "sites": [["Cs", "1a", 0, 0, 0], ["Os", "1g", 0, 0.5, 0.5], ["H", "2i", 0.3316, 0.3906, 0.1484], ["Br", "2i", -0.0011, 0.7682, 0.649], ["Br", "2i", 0.3046, 0.155, 0.6617], ["Br", "2i", 0.3146, 0.5417, 0.3404], ["Br", "2i", 0.3405, 0.3288, 0.0012]], "relaxed_in": "r²SCAN+rVV10", "starting_structure": "a calculated one from the Alexandria database"}, "ground_state": {"method": "r²SCAN+rVV10", "program": "dft", "energy_above_hull_meV_per_atom": 4, "magnetic_order": "antiferromagnetic"}, "notes_on_the_results": {"notes": ["The zone's boundary is listed only where a wave doubles the cell. The softest mode there has 70% of its kinetic energy on Br and 30% on Os.", "The forces are those of its calculated antiferromagnetic order at 0 K."]}, "run_times": {"this_property": ["r²SCAN+rVV10 single point, 178 runs (spin-polarised): from 15 s (24 atoms, 96 k-points) to 4.1 min (48 atoms, 48 k-points) on 16 vCPUs, summing to 4.2 h.", "PBEsol+U single point, 3 runs (24 atoms, spin-polarised): from 4 s (18 k-points) to 61 s (72 k-points) on 16 vCPUs, summing to 78 s.", "PBEsol+U relaxation (24 atoms, 36 k-points, spin-polarised, 8 steps): 14 s on 16 vCPUs (AMD EPYC).", "PBEsol+U single point with band energies, 2 runs (24 atoms, 72 k-points, spin-polarised): 13 s (bands at 23 k-points) and 59 s (bands at 101 k-points) on 16 vCPUs.", "PBEsol+U DFPT permittivity and Born charges with their ground state (24 atoms, 72 k-points, further k-points of its own for the field's response, spin-polarised): 3.1 min on 16 vCPUs (Intel Xeon).", "phonopy, phonon spectrum and thermal properties from given force constants (12 atoms): 4 s on 4 vCPUs (AMD EPYC).", "phonopy, phonon density of states from given force constants (12 atoms): 2 s on 4 vCPUs (AMD EPYC).", "phonopy, phonon dispersion from given force constants (12 atoms): 1 s on 4 vCPUs (AMD EPYC).", "Together these used 68 vCPU-hours."]}}